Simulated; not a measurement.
{"formula": "BaAgInTe3", "space_group": "P2_1/m", "property": "band gap under pressure", "method": {"name": "r²SCAN+rVV10, from cells of slightly less and more volume with the shape and atoms relaxed, at 0 K", "program": "dft", "known_error": "In our tests of r²SCAN on nine mostly stiff crystals without moments, the gap's dE/d ln V was on average 1.0 eV from the measured one and its dE/dP 7 meV per GPa, though a soft crystal's error per GPa can be many times that."}, "notes": ["The slopes leave out spin–orbit coupling, which can change them.", "The remaining notes are on the crystal's structure and ground state.", "r²SCAN+rVV10 puts Cu's and Ag's filled d levels too high, so such a compound's gap is typically 0.6 to 1.1 eV too narrow, and can close.", "With spin–orbit coupling a gap in r²SCAN+rVV10 is usually too narrow, so it needn't be nearer the real one than the gap without."], "values": {"gap_slope_with_pressure_meV_per_GPa": 49.5, "gap_slope_with_log_volume_eV": -1.57, "least_direct_gap_slope_with_log_volume_eV": -1.57, "hydrostatic_bulk_modulus_GPa": 31.8}, "structure": {"cell": {"a": 8.819, "b": 4.626, "c": 10.461, "beta": 98.12}, "sites": [["Ag", "2e", 0.086, 0.25, 0.4691], ["Ba", "2e", 0.3681, 0.25, 0.2303], ["In", "2e", 0.2154, 0.25, 0.805], ["Te", "2e", 0.3929, 0.25, 0.6085], ["Te", "2e", 0.697, 0.25, 0.0396], ["Te", "2e", 0.9113, 0.25, 0.6885]], "relaxed_in": "r²SCAN+rVV10", "starting_structure": "a calculated one from the Alexandria database"}, "ground_state": {"method": "r²SCAN+rVV10", "program": "dft", "energy_above_hull_meV_per_atom": 56, "band_gap_eV": 0.66, "band_gap_with_spin_orbit_eV": 0.55, "magnetic_order": "none"}, "notes_on_the_results": {"notes": ["With 2% less and more volume (steps of 0.02 in ln V), and the shape and atoms relaxed, the pressure changes by +0.66 and −0.61 GPa, which is a bulk modulus of 31.8 GPa. Each 1% of volume changes a by 0.60%, b by 0.25% and c by 0.20%, and the angles too.", "The r²SCAN+rVV10 gap changes by +33 meV when squeezed and by −30 meV when stretched, so dE/d ln V is −1.57 eV and dE/dP is 49.5 meV per GPa.", "The gap stays direct, so the least direct gap has nearly the same slope."]}, "run_times": {"this_property": ["r²SCAN+rVV10 relaxation in a fixed cell, 9 runs (12 atoms, 96 k-points): from 21 s (1 step) to 67 s (4 steps) on 16 vCPUs (Intel Xeon), summing to 5.7 min.", "r²SCAN+rVV10 single point with band energies, 3 runs (12 atoms, 60 k-points): from 14 s to 21 s (both of those: bands at 34 k-points) on 16 vCPUs (Intel Xeon), summing to 52 s.", "Together these used 1.8 vCPU-hours."]}}